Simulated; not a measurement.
{"formula": "Y2RhIn8", "space_group": "P4/mmm", "property": "relaxed structure and formation energy", "method": {"name": "r²SCAN", "program": "dft", "known_error": "On alloys and other crystals with few anions or none in our tests, it missed measured formation enthalpies by 0.05 eV per atom and volumes by 1.5% on average. Its competing phases and elements may have used any of our builds. Put on one zero, their energies agreed within 0.13 meV per atom in nine of ten, but about one magnetic run in fifty ended in another state."}, "notes": ["A learned potential took the relaxation's first steps, and DFT finished it. No distortion of lower symmetry was looked for, except any that an order of spins or orbitals brings, so the crystal may be unstable against one.", "The hull is built from a list of measured and predicted phases of these elements, in the same method. Most of those were relaxed by a learned potential and then loosely by DFT, which in a few left the potential's cell as it was.", "In our tests the cohesive energies of 22 transition metals missed by 0.4 eV per atom on average, and a compound carries its elements' errors in proportion.", "The states at the Fermi level are averaged over about 0.1 eV.", "A label such as In1 counts that element's sites, in the structure's order.", "The formation energy is relative to hcp Y (ferromagnetic in r²SCAN, unlike the real metal; the moments lower that metal by about 40 meV per Y atom), fcc Rh and tetragonal In.", "Our list of phases has no other structure of this formula, so none was compared."], "structure": {"cell": {"a": 4.616, "c": 12.095}, "sites": [["Y", "2g", 0, 0, 0.3093], ["Rh", "1a", 0, 0, 0], ["In", "2e", 0, 0.5, 0.5], ["In", "2h", 0.5, 0.5, 0.307], ["In", "4i", 0, 0.5, 0.1225]], "relaxed_in": "r²SCAN", "before_relaxation": {"source": "a calculated one, made by putting other elements into a structure from the Materials Project or the Crystallography Open Database and relaxing it with the learned potential PET-OMat", "space_group": "P4/mmm", "cell": {"a": 4.677, "c": 12.155}, "sites": [["Y", "2g", 0, 0, 0.3093], ["Rh", "1a", 0, 0, 0], ["In", "2e", 0, 0.5, 0.5], ["In", "2h", 0.5, 0.5, 0.3099], ["In", "4i", 0, 0.5, 0.1232]]}}, "values": {"formation_energy_eV_per_atom": -0.539, "energy_above_hull_meV_per_atom": 0, "cohesive_energy_eV_per_atom": 3.53, "band_gap_eV": 0.0, "states_at_fermi_level_per_eV_per_atom": 0.36, "unenhanced_sommerfeld_coefficient_mJ_per_K2_per_mol_of_atoms": 0.85, "density_g_per_cm3": 7.73, "volume_Å3_per_atom": 23.43, "magnetic_order": "none", "dimensions_of_bonding": 3, "is_polar": false, "nearest_neighbours_Å": {"Rh–In": 2.74, "In–In": 2.96, "Y–In": 3.23}, "neighbours": {"Y": "12 In (4 at 3.23 and 8 at 3.26 Å)", "Rh": "8 In at 2.74 Å [cube]", "In1": "4 Y at 3.26 Å and 8 In (4 at 3.26 and 4 at 3.28 Å) [cuboctahedron]", "In2": "8 In (4 at 3.21 and 4 at 3.28 Å) and 4 Y at 3.26 Å [cuboctahedron]", "In3": "2 Rh at 2.74 Å, 7 In (1 at 2.96, 2 at 3.21 and 4 at 3.26 Å) and 2 Y at 3.23 Å"}, "shortest_distances_of_other_pairs_Å": {"Y–Rh": 3.74}, "lowest_mixture_of_other_formulas": [{"formula": "YRhIn5", "space_group": "P4/mmm", "share_of_atoms": 0.636, "formation_energy_eV_per_atom": -0.542, "structure_is_from": "the Materials Project"}, {"formula": "YIn3", "space_group": "Pm-3m", "share_of_atoms": 0.364, "formation_energy_eV_per_atom": -0.528, "structure_is_from": "the Materials Project"}], "energy_above_that_mixture_meV_per_atom": -2}, "notes_on_the_results": {"notes": ["The relaxed crystal is itself among the listed phases, one built by analogy with a form of Ce₂RhIn₈.", "No moments survive from a start with parallel spins."]}, "run_times": {"relaxation_and_ground_state": ["The learned potential PET-MAD, first guess at the structure, which DFT may not use (11 atoms): 11 s on 4 vCPUs (Intel Xeon).", "r²SCAN single point, 4 runs (11 atoms): from 11 s (32 k-points, spin-polarised) to 15 s (324 k-points) on 4 vCPUs (AMD EPYC), summing to 52 s.", "r²SCAN relaxation (11 atoms, 144 k-points, 4 steps): 9 s on 16 vCPUs (AMD EPYC).", "r²SCAN single point with band energies (11 atoms, 196 k-points, bands at 101 k-points): 13 s on 16 vCPUs (AMD EPYC).", "Together these used 10 vCPU-minutes."]}}